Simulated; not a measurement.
{"formula": "MnCr2TeO8", "space_group": "Cmmm", "property": "phonon spectrum", "method": {"name": "harmonic phonons by finite displacements in r²SCAN+U", "program": "The DFT code for the forces and phonopy 4.13 for the interpolation, with our own scripts for the force constants and sums", "known_error": "In our tests of r²SCAN on magnetic insulators, mostly with a U, the highest optical frequency at Γ, without any longitudinal shift, was typically 1% from the measured one and at worst 35% (17 crystals), and the entropy, which lacks the spins' part, up to 22% too low (4)."}, "notes": ["The force constants are from frozen waves at 6 distinct wavevectors, on a superlattice that is at least 9 Å across.", "The sums over the modes are given whether or not the crystal survives to each temperature, and leave out anharmonicity, thermal expansion and the spins' part.", "An instability between the calculated wavevectors could be missed, as could a weak one to a uniform strain.", "The Debye temperature is that of a Debye spectrum with the same mean frequency, and can lie far from the usual one, which rests on the sound waves.", "Wavevectors q are in the reciprocal axes of the conventional cell.", "The values leave out spin–orbit coupling.", "The remaining notes are on the crystal's structure and ground state.", "In our tests on oxides, the gap in r²SCAN with a U missed measured ones by 0.5 eV on average, and was about as often too wide as too narrow.", "r²SCAN+U can choose the wrong magnetic order, or give one to a crystal that really has none."], "caution": "Some of these results are doubtful; see the notes after them.", "structure": {"cell": {"a": 6.288, "b": 6.47, "c": 5.986}, "sites": [["Mn", "2a", 0, 0, 0], ["Cr", "4l", 0, 0.5, 0.2406], ["Te", "2d", 0, 0, 0.5], ["O", "4g", 0.2971, 0, 0], ["O", "4h", 0.302, 0, 0.5], ["O", "8n", 0, 0.1908, 0.2499]], "relaxed_in": "r²SCAN+U (U = 1.7 eV on Mn and 1 eV on Cr)", "starting_structure": "a calculated one from the Alexandria database"}, "values": {"has_imaginary_modes": false, "highest_frequency_cm-1": 802, "optical_frequencies_at_gamma_cm-1": [122, 200, 216, 251, 260, 262, 274, 298, 314, 317, 320, 332, 343, 406, 406, 413, 415, 494, 506, 523, 528, 538, 565, 585, 589, 593, 617, 624, 691, 702, 714, 739, 780], "frequencies_at_zone_boundary_cm-1": {"q = (0, 0, 1/2)": [110, 130, 142, 161, 193, 219, 226, 258, 273, 282, 297, 309, 320, 329, 342, 358, 364, 379, 390, 398, 477, 514, 523, 525, 568, 568, 596, 597, 620, 661, 680, 691, 705, 731, 752, 768], "q = (1, 0, 0)": [124, 124, 139, 160, 200, 203, 238, 258, 277, 279, 286, 292, 293, 310, 314, 315, 401, 414, 431, 450, 501, 501, 526, 545, 551, 557, 558, 578, 594, 597, 637, 686, 719, 748, 751, 790], "q = (1, 0, 1/2)": [136, 166, 188, 193, 217, 243, 244, 251, 255, 261, 266, 297, 307, 308, 334, 352, 370, 385, 406, 429, 485, 526, 531, 542, 548, 552, 574, 574, 598, 603, 632, 686, 736, 753, 755, 770], "q = (1/2, 1/2, 0)": [136, 163, 175, 187, 190, 225, 229, 237, 258, 276, 289, 294, 297, 312, 312, 335, 398, 407, 420, 448, 476, 506, 543, 551, 554, 558, 560, 580, 640, 651, 670, 691, 691, 722, 765, 800], "q = (1/2, 1/2, 1/2)": [164, 176, 176, 198, 200, 215, 238, 245, 272, 288, 288, 305, 321, 322, 351, 351, 352, 365, 376, 380, 507, 521, 522, 538, 558, 565, 580, 588, 640, 647, 672, 699, 728, 730, 745, 765]}, "dispersion_cm-1": {"(ζ, 0, 0)": {"ζ = 0": [0, 0, 0, 122, 200, 216, 251, 260, 262, 274, 298, 314, 317, 320, 332, 343, 406, 406, 413, 415, 494, 506, 523, 528, 538, 565, 585, 589, 593, 617, 624, 691, 702, 714, 739, 780], "ζ = 1/2*": [111, 120, 174, 197, 207, 215, 247, 254, 267, 274, 296, 297, 307, 313, 322, 338, 389, 399, 414, 450, 488, 493, 541, 548, 548, 555, 568, 598, 604, 643, 666, 679, 695, 752, 768, 798], "ζ = 1": [124, 124, 139, 160, 200, 203, 238, 258, 277, 279, 286, 292, 293, 310, 314, 315, 401, 414, 431, 450, 501, 501, 526, 545, 551, 557, 558, 578, 594, 597, 637, 686, 719, 748, 751, 790]}, "(0, ζ, 0)": {"ζ = 0": [0, 0, 0, 122, 200, 216, 251, 260, 262, 274, 298, 314, 317, 320, 332, 343, 406, 406, 413, 415, 494, 506, 523, 528, 538, 565, 585, 589, 593, 617, 624, 691, 702, 714, 739, 780], "ζ = 1/2*": [28, 107, 160, 179, 192, 202, 226, 242, 247, 264, 284, 295, 305, 314, 316, 354, 368, 419, 431, 452, 488, 511, 524, 540, 549, 563, 564, 580, 592, 643, 652, 689, 698, 714, 726, 793], "ζ = 1": [124, 124, 139, 160, 200, 203, 238, 258, 277, 279, 286, 292, 293, 310, 314, 315, 401, 414, 431, 450, 501, 501, 526, 545, 551, 557, 558, 578, 594, 597, 637, 686, 719, 748, 751, 790]}, "(0, 0, ζ)": {"ζ = 0": [0, 0, 0, 122, 200, 216, 251, 260, 262, 274, 298, 314, 317, 320, 332, 343, 406, 406, 413, 415, 494, 506, 523, 528, 538, 565, 585, 589, 593, 617, 624, 691, 702, 714, 739, 780], "ζ = 1/4*": [62, 74, 128, 149, 179, 209, 252, 267, 270, 270, 288, 308, 329, 334, 337, 357, 362, 396, 401, 408, 485, 521, 527, 528, 557, 564, 593, 593, 595, 622, 664, 691, 703, 726, 744, 775], "ζ = 1/2": [110, 130, 142, 161, 193, 219, 226, 258, 273, 282, 297, 309, 320, 329, 342, 358, 364, 379, 390, 398, 477, 514, 523, 525, 568, 568, 596, 597, 620, 661, 680, 691, 705, 731, 752, 768]}}, "density_of_states": {"bin_width_cm-1": 50, "percent_of_modes": [0, 1, 4, 7, 10, 11, 11, 7, 5, 3, 10, 10, 6, 5, 7, 4, 0]}, "mean_frequency_cm-1": 429, "mean_frequency_by_element_cm-1": {"Mn": 335, "Cr": 319, "Te": 258, "O": 490}, "debye_temperature_of_the_mean_frequency_K": 824, "widest_gap_cm-1": 22, "branch_groups": [{"branches": 20, "range_cm-1": [0, 454], "kinetic_energy_percent": {"O": 47, "Cr": 27, "Te": 13, "Mn": 13}}, {"branches": 16, "range_cm-1": [476, 802], "kinetic_energy_percent": {"O": 92}}], "zero_point_energy_meV_per_atom": 79.9, "vibrational_free_energy_meV_per_atom": {"50 K": 80, "100 K": 79, "200 K": 74, "298 K": 63, "600 K": -6, "1000 K": -150}, "vibrational_entropy_J_per_K_mol_atoms": {"50 K": 0.3, "100 K": 2.2, "200 K": 8.2, "298 K": 14.2, "600 K": 28.4, "1000 K": 40.4}, "isochoric_heat_capacity_J_per_K_mol_atoms": {"50 K": 1.0, "100 K": 5.0, "200 K": 12.7, "298 K": 17.4, "600 K": 22.5, "1000 K": 24.0}, "isochoric_specific_heat_at_298_K_J_per_g_K": 0.504, "mean_on_site_force_constant_N_per_m": {"Mn": 423, "Cr": 358, "Te": 688, "O": 259}, "rms_displacement_along_one_axis_at_298_K_Å": null, "rms_displacement_along_one_axis_at_0_K_Å": null, "rms_displacement_by_axis_at_298_K_Å": null}, "ground_state": {"method": "r²SCAN+U", "program": "dft", "energy_above_hull_meV_per_atom": 36, "magnetic_order": "antiferromagnetic"}, "notes_on_the_results": {"notes": ["No Born charges could be had, so the LO–TO splitting is left out near Γ, and the top of each band of modes may be too low. So may the highest frequency, and any gap between the bands may be too wide or not be real.", "No mode is imaginary at the wavevectors that were calculated. Between them the interpolation dips to 42i cm⁻¹ in a few modes, which is probably its own error. Calculated directly at q = (0, 1/3, 0), where it gave 42i, the lowest mode is 51 cm⁻¹.", "The zone's boundary is listed only where a wave doubles the cell. The softest mode there has 59% of its kinetic energy on Te, 21% on Cr and 20% on O, and moves the atoms mostly along b. Te moves furthest.", "The displacements are unsettled and may be far off, and the sums at 50 to 200 K are less sure than the rest, since they rest on the longest waves, which the interpolation makes too soft.", "The forces are those of its calculated antiferromagnetic order at 0 K.", "The dispersion's lines are in the reciprocal axes of the conventional cell, and run from Γ up to the wave that doubles the primitive cell. A point with * is interpolated, which is least sure for the lowest branches, and can make a real mode imaginary. On a superlattice under 10 Å across, a low mode with * can be off by half or more, as one was in our test of HfVGe. Here the interpolation may well make the lowest modes too soft. Without the LO–TO splitting, its longitudinal modes may be too low at ζ = 0, and any interpolated point is less sure.", "The remaining notes are on the crystal's structure and ground state.", "In rougher runs, whose k-points may differ, another magnetic order lies only 1.5 meV per Mn or Cr atom above the one that is given, and has a gap in r²SCAN+U that is about 0.3 eV wider."]}, "run_times": {"this_property": ["r²SCAN+U single point, 62 runs (spin-polarised): from 20 s (24 atoms, 300 k-points) to 6.6 min (72 atoms, 100 k-points) on 16 vCPUs (AMD EPYC), summing to 1.9 h.", "PBEsol+U single point, 12 runs (24 atoms, spin-polarised): from 7 s to 17 s (both of those: 3×3×3 k-mesh, light settings) on 4 vCPUs (AMD EPYC), summing to 2.5 min.", "PBEsol+U single point (24 atoms, 360 k-points, spin-polarised): 12 s on 16 vCPUs (AMD EPYC).", "PBEsol+U search for the lowest filling of the orbitals, 2 runs (24 atoms, 3×3×3 k-mesh, spin-polarised, light settings): 17 to 21 s each on 4 vCPUs (AMD EPYC).", "PBEsol+U relaxation, 2 runs (24 atoms, spin-polarised): 23 s (96 k-points, 10 steps) and 30 s (150 k-points, 9 steps) on 16 vCPUs (AMD EPYC).", "PBEsol+U single point with band energies (24 atoms, 360 k-points, bands at 184 k-points, spin-polarised): 40 s on 16 vCPUs (AMD EPYC).", "phonopy, phonon spectrum and thermal properties from given force constants (12 atoms): 2 s on 4 vCPUs (AMD EPYC).", "phonopy, phonon density of states from given force constants (12 atoms): 1 s on 4 vCPUs (AMD EPYC).", "phonopy, phonon dispersion from given force constants (12 atoms): 1 s on 4 vCPUs (AMD EPYC).", "Together these used 31 vCPU-hours."]}}